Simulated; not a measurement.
{"formula": "Y3AgGeS7", "space_group": "P6_3", "property": "relaxed structure and formation energy", "method": {"name": "r²SCAN", "program": "dft", "known_error": "On compounds other than oxides and halides in our tests, it missed measured formation enthalpies by 0.06 eV per atom and volumes by 1.6% on average. Its competing phases and elements may have used any of our builds. Put on one zero, their energies agreed within 0.13 meV per atom in nine of ten, but about one magnetic run in fifty ended in another state."}, "notes": ["A learned potential took the relaxation's first steps, and DFT finished it. No distortion of lower symmetry was looked for, except any that an order of spins or orbitals brings, so the crystal may be unstable against one.", "The hull is built from a list of measured and predicted phases of these elements, in the same method. Most of those were relaxed by a learned potential and then loosely by DFT, which in a few left the potential's cell as it was.", "In our tests the cohesive energies of 22 transition metals missed by 0.4 eV per atom on average, and a compound carries its elements' errors in proportion.", "A label such as S1 counts that element's sites, in the structure's order.", "Our list of phases has no other structure of this formula, so none was compared.", "r²SCAN puts Cu's and Ag's filled d levels too high, so such a compound's gap is typically 0.6 to 1.1 eV too narrow, and can close."], "structure": {"cell": {"a": 10.01, "c": 5.786}, "sites": [["Ag", "2a", 0, 0, 0], ["Y", "6c", 0.133, 0.3612, 0.3988], ["Ge", "2b", "1/3", "2/3", 0.8139], ["S", "2b", "1/3", "2/3", 0.1921], ["S", "6c", 0.1023, 0.5811, 0.6526], ["S", "6c", 0.1067, 0.2746, 0.9381]], "relaxed_in": "r²SCAN", "before_relaxation": {"source": "a guess, made by putting other elements into another crystal's structure, and relaxing or resizing it with learned potentials", "space_group": "P6_3", "cell": {"a": 10.053, "c": 5.724}, "sites": [["Ag", "2a", 0, 0, 0], ["Y", "6c", 0.1306, 0.36, 0.4228], ["Ge", "2b", "1/3", "2/3", 0.8363], ["S", "2b", "1/3", "2/3", 0.2172], ["S", "6c", 0.103, 0.5827, 0.6742], ["S", "6c", 0.104, 0.275, 0.9536]]}}, "values": {"formation_energy_eV_per_atom": -1.616, "energy_above_hull_meV_per_atom": 14, "cohesive_energy_eV_per_atom": 4.93, "band_gap_eV": 2.33, "gap_is_direct": true, "least_direct_gap_eV": 2.33, "density_g_per_cm3": 4.44, "volume_Å3_per_atom": 20.92, "magnetic_order": "none", "dimensions_of_bonding": 3, "is_polar": true, "nearest_neighbours_Å": {"Ge–S": 2.19, "Ag–S": 2.43, "Y–S": 2.77}, "neighbours": {"Ag": "3 S at 2.43 Å, 2 Ag at 2.89 Å and 3 Y at 3.22 Å", "Y": "8 S at 2.77 to 3.21 Å and 1 Ag at 3.22 Å", "Ge": "4 S (1 at 2.19 and 3 at 2.23 Å) [GeS₄ tetrahedron, angles 104 to 115°]", "S1": "1 Ge at 2.19 Å and 3 Y at 2.94 Å", "S2": "1 Ge at 2.23 Å and 3 Y (1 at 2.79, 1 at 2.89 and 1 at 3.05 Å)", "S3": "1 Ag at 2.43 Å and 4 Y at 2.77 to 3.21 Å"}, "shortest_distances_of_other_pairs_Å": {"Y–Ge": 3.61}, "lowest_mixture_of_other_formulas": [{"formula": "Y2S3", "space_group": "Ia-3", "share_of_atoms": 0.625, "formation_energy_eV_per_atom": -2.408, "structure_is_by_analogy": true}, {"formula": "Ag2GeS3", "space_group": "Cc", "share_of_atoms": 0.25, "formation_energy_eV_per_atom": -0.301, "structure_is_from": "our own calculations"}, {"formula": "GeS2", "space_group": "P2_1/c", "share_of_atoms": 0.125, "formation_energy_eV_per_atom": -0.402, "structure_is_from": "the Materials Project"}], "energy_above_that_mixture_meV_per_atom": 14}, "notes_on_the_results": {"notes": ["Through its 3 S, Ag shares edges with 3 Y, and corners with 6 Y. Through its 8 S, Y shares faces with 2 Y, edges with 1 Ag, 4 Y and 1 Ge, and corners with 2 Ag, 6 Y and 2 Ge. Through its 4 S, Ge shares edges with 3 Y, and corners with 6 Y.", "The formation energy is relative to fcc Ag, hcp Y (ferromagnetic in r²SCAN, unlike the real metal; the moments lower that metal by about 40 meV per Y atom), diamond Ge and orthorhombic S₈.", "The Y₂S₃ in the mixture lies 9 meV per atom below a measured form, which is in space group P2_1/m (COD 4030479).", "No moments survive from a start with parallel spins.", "The band gap is direct, at a point near k = (0, 0, 0.34). Here k is in the reciprocal axes of the conventional cell."]}, "run_times": {"relaxation_and_ground_state": ["The learned potential PET-MAD, first guess at the structure, which DFT may not use (24 atoms): 11 s on 4 vCPUs (AMD EPYC).", "r²SCAN single point (24 atoms, 36 k-points, spin-polarised): 46 s on 4 vCPUs (AMD EPYC).", "r²SCAN single point (24 atoms, 112 k-points): 17 s on 16 vCPUs (AMD EPYC).", "r²SCAN relaxation (24 atoms, 36 k-points, 8 steps): 20 s on 16 vCPUs (AMD EPYC).", "r²SCAN single point with band energies, 2 runs (24 atoms, 36 k-points): 14 s (bands at 13 k-points) and 25 s (bands at 37 k-points) on 16 vCPUs (AMD EPYC).", "Together these used 24 vCPU-minutes."]}}